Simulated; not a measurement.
{"formula": "Ba3Zn4Si4", "space_group": "Immm", "property": "orbital make-up of the electronic states", "method": {"name": "r²SCAN, with Löwdin's projections of the states", "program": "our DFT code", "known_error": "In our tests on 61 crystals, our DFT code and VASP agreed within 0.05 eV on a centre and 1 point on a share nine times in ten, but another choice of orbitals often changes a share by 10 to 60% of itself, and typically moves a centre by 0.1 eV, or by 0.3 for an early metal's d and 0.7 for a metal's p."}, "notes": ["Our DFT code projects the states on free atoms' orbitals, made orthogonal by Löwdin's method, and our own script averages over energy, so counts and shares are approximate.", "A shell's centre is the mean energy of the middle 80% of its filled states, over all its element's atoms, and its marks are the means around their 10% and 90% points. Its count includes its share of the bonds, so a formally empty shell has one too.", "In our tests against measurement (in arXiv:1505.05245 and arXiv:2007.11150), r²SCAN put the d states of Zn and Cd 1.6 to 3.2 eV too high.", "Energies are from the Fermi level, and states are counted down to −17 eV. A shell may have gaps between its marks, so its centre is a mean and needn't be a level. Weight in a distant band can pull a mark far out, and the centre too.", "Densities of states are of both spins, and are converged to about 5%, except beside narrow peaks and in dips. Those at the Fermi level are averaged over about 0.1 eV, so beside a steep edge they take in its tail.", "The rest of the states lies in shells that aren't named, such as most elements' outer s, or in no orbital, as between the atoms. Most metals' empty p shells aren't projected on, so their neighbours' counts and shares take in part of that weight.", "The empty d shell of Ba is projected on for the shares, and not for the counts.", "The d shell of Ba is wide enough to take in part of the neighbours' states, so its weight at the Fermi level can be too high.", "These states are calculated without spin–orbit coupling, which would split Ba 5p."], "values": {"filled_shells": {"Ba 5p": {"electrons_per_atom": 6.0, "centre_eV": -13.53, "lower_mark_eV": -13.8, "upper_mark_eV": -12.7}, "Zn 3d": {"electrons_per_atom": 10.0, "centre_eV": -7.53, "lower_mark_eV": -7.8, "upper_mark_eV": -7.2}, "Si 3p": {"electrons_per_atom": 4.0, "centre_eV": -2.29, "lower_mark_eV": -6.0, "upper_mark_eV": -0.7}}, "states_at_the_fermi_level_per_eV_per_atom": 0.23, "mean_states_per_eV_per_atom_in_ranges_from_the_fermi_level": {"−1.5 to 0 eV": 0.48, "−0.3 to 0 eV": 0.25, "0 to 0.3 eV": 0.27, "0 to 1.5 eV": 0.31}, "shares_at_the_fermi_level_percent": {"Ba 5d": 46, "Si 3p": 35, "Zn 3d": 1, "the rest": 19}, "states_at_the_fermi_level_per_eV_per_atom_of_its_element": {"Ba 5d": 0.39, "Zn 3d": 0.007, "Si 3p": 0.22}}, "structure": {"cell": {"a": 4.372, "b": 4.797, "c": 25.016}, "sites": [["Ba", "2a", 0, 0, 0], ["Ba", "4j", 0.5, 0, 0.152], ["Zn", "4i", 0, 0, 0.2527], ["Zn", "4j", 0.5, 0, 0.4035], ["Si", "4i", 0, 0, 0.4509], ["Si", "4j", 0.5, 0, 0.3033]], "relaxed_in": "r²SCAN", "starting_structure": "a calculated one from the Open Quantum Materials Database"}, "ground_state": {"method": "r²SCAN", "program": "our DFT code", "energy_above_hull_meV_per_atom": 28, "magnetic_order": "none"}, "notes_on_the_results": {"notes": ["Within 1.5 eV of the Fermi level the density of states, per eV and atom and averaged over about 0.1 eV, is highest (0.80) at the lower end of that range. Within 1.5 eV of the Fermi level it is lowest (0.23) at the Fermi level."]}, "run_times": {"this_property": ["Our DFT code, r²SCAN single point with density of states, 2 runs (11 atoms, 8×8×8 k-mesh, 15×15×15 k-mesh for the density of states): 41 to 56 s each on 16 vCPUs (AMD EPYC).", "Of these, the runs added for the analysis of the shells (methods run: r²SCAN) used 15 vCPU-minutes.", "Of these, the runs added for the analysis of the Fermi level (methods run: r²SCAN) used 11 vCPU-minutes.", "A calculation may also rest on runs that weren't added for it."]}}